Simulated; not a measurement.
{"formula": "CsAsTe2", "space_group": "P2_1/c", "property": "relaxed structure and formation energy", "method": {"name": "r²SCAN+rVV10", "program": "dft", "known_error": "On compounds with a large volume per atom in our tests, it missed measured formation enthalpies by 0.06 eV per atom and volumes by 1.7% on average. Its competing phases and elements may have used any of our builds. Put on one zero, their energies agreed within 0.13 meV per atom in nine of ten, but about one magnetic run in fifty ended in another state."}, "notes": ["A learned potential took the relaxation's first steps, and DFT finished it. No distortion of lower symmetry was looked for, except any that an order of spins or orbitals brings, so the crystal may be unstable against one.", "The values with spin–orbit coupling rest on a further run, with no atom moved. All the others leave it out.", "The hull is built from a list of measured and predicted phases of these elements, in the same method. Most of those were relaxed by a learned potential and then loosely by DFT, which in a few left the potential's cell as it was.", "A label such as Te1 counts that element's sites, in the structure's order.", "The formation energy is relative to bcc Cs, grey As and trigonal Te.", "Our list of phases has no other structure of this formula, so none was compared.", "Without spin–orbit coupling, a narrow gap in r²SCAN+rVV10 of a compound of Sb, Te, Hg or Tl can be too wide as well as too narrow."], "caution": "Some of these results are doubtful; see the notes after them.", "structure": {"cell": {"a": 7.657, "b": 10.553, "c": 7.749, "beta": 102.29}, "sites": [["Cs", "4e", 0.1886, 0.0635, 0.2784], ["As", "4e", 0.4104, 0.6653, 0.3683], ["Te", "4e", 0.1813, 0.7434, 0.0413], ["Te", "4e", 0.3254, 0.072, 0.801]], "relaxed_in": "r²SCAN+rVV10", "before_relaxation": {"source": "a calculated one from the Alexandria database", "space_group": "P2_1/c", "cell": {"a": 8.052, "b": 10.736, "c": 7.867, "beta": 102.58}, "sites": [["Cs", "4e", 0.1839, 0.0617, 0.2767], ["As", "4e", 0.4125, 0.6639, 0.3721], ["Te", "4e", 0.1931, 0.7437, 0.0445], ["Te", "4e", 0.3292, 0.0714, 0.8058]]}}, "values": {"formation_energy_eV_per_atom": -0.559, "energy_above_hull_meV_per_atom": 32, "cohesive_energy_eV_per_atom": 2.77, "band_gap_eV": 0.7, "gap_is_direct": false, "least_direct_gap_eV": 0.81, "density_g_per_cm3": 5.03, "volume_Å3_per_atom": 38.24, "magnetic_order": "none", "formation_energy_with_spin_orbit_eV_per_atom": -0.557, "band_gap_with_spin_orbit_eV": 0.68, "least_direct_gap_with_spin_orbit_eV": 0.8, "dimensions_of_bonding": 3, "is_polar": false, "nearest_neighbours_Å": {"As–Te": 2.61, "Cs–As": 3.65}, "neighbours": {"Cs": "1 As at 3.65 Å and 9 Te at 3.83 to 4.15 Å", "As": "4 Te (2 at 2.61, 1 at 2.88 and 1 at 3.07 Å) and 1 Cs at 3.65 Å", "Te1": "2 As at 2.61 and 2.88 Å (102° apart) and 4 Cs (1 at 3.83, 1 at 3.84 and 2 at 3.91 Å)", "Te2": "2 As at 2.61 and 3.07 Å (93° apart) and 5 Cs at 3.96 to 4.15 Å"}, "lowest_mixture_of_other_formulas": [{"formula": "Cs2Te5", "space_group": "Cmcm", "share_of_atoms": 0.583, "formation_energy_eV_per_atom": -0.686, "structure_is_from": "the Materials Project"}, {"formula": "CsAs2Te", "space_group": "P2_1/m", "share_of_atoms": 0.333, "formation_energy_eV_per_atom": -0.573, "structure_is_by_analogy": true}, {"formula": "As", "share_of_atoms": 0.083}], "energy_above_that_mixture_meV_per_atom": 32}, "notes_on_the_results": {"notes": ["With a gap as narrow as this crystal's, r²SCAN+rVV10 can put the wrong valley lowest, as it does in Ge.", "The relaxed crystal is itself among the listed phases, one from Alexandria.", "No moments survive from a start with parallel spins.", "The band gap is indirect, from a point near k = (0.12, 0.03, 0.29) to the zone-boundary point k = (0.5, 0, 0). The least direct gap lies at the zone-boundary point k = (0.5, 0, 0). Here k is in the reciprocal axes of the conventional cell."]}, "run_times": {"relaxation_and_ground_state": ["The learned potential PET-MAD, first guess at the structure, which DFT may not use (16 atoms): 13 s on 4 vCPUs (Intel Xeon).", "r²SCAN+rVV10 single point, 2 runs (16 atoms): 33 s (24 k-points) and 47 s (16 k-points, spin-polarised) on 4 vCPUs (Intel Xeon).", "r²SCAN+rVV10 relaxation, 2 runs (16 atoms): 22 s (72 k-points, 2 steps) and 39 s (36 k-points, 11 steps) on 16 vCPUs (AMD EPYC).", "r²SCAN+rVV10 single point with band energies, 2 runs (16 atoms, 40 k-points): 13 s (bands at 36 k-points) and 31 s (bands at 86 k-points) on 16 vCPUs (AMD EPYC).", "r²SCAN+rVV10 single point with band energies (16 atoms, 40 k-points, bands at 15 k-points): 41 s on 4 vCPUs (Intel Xeon Platinum 8259CL).", "r²SCAN+rVV10+SOC single point with band energies (16 atoms, 24 k-points, bands at 15 k-points): 31 s on 16 vCPUs (AMD EPYC).", "Together these used 45 vCPU-minutes."]}}